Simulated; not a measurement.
{"formula": "Ba2La3Cr3Ti2O15", "space_group": "Cmmm", "property": "relaxed structure and formation energy", "method": {"name": "r²SCAN+U (U = 1 eV on Cr and 1.4 eV on Ti)", "program": "dft", "known_error": "On oxides and halides with a U in our tests, it missed measured formation enthalpies by 0.03 eV per atom and volumes by 1% on average. Its competing phases and elements may have used any of our builds. Put on one zero, their energies agreed within 0.13 meV per atom in nine of ten, but about one magnetic run in fifty ended in another state."}, "notes": ["A learned potential took the relaxation's first steps, and DFT finished it. No distortion of lower symmetry was looked for, except any that an order of spins or orbitals brings, so the crystal may be unstable against one.", "The hull is built from a list of measured and predicted phases of these elements, in the same method. Most of those were relaxed by a learned potential and then loosely by DFT, which in a few left the potential's cell as it was.", "The energies of the metals with a U, and of O₂, F₂ and Cl₂, each have a shift that is fitted to measured formation enthalpies.", "A label such as La1 counts that element's sites, in the structure's order.", "The formation energy is relative to bcc Ba, double hcp La, Cr's fitted energy, Ti's fitted energy and O₂'s fitted energy.", "Its gap is called direct or indirect in the zone of the magnetic cell, which is twice as large as the crystal's primitive cell and folds its bands.", "In our tests on oxides, the gap in r²SCAN with a U missed measured ones by 0.5 eV on average, and was about as often too wide as too narrow.", "r²SCAN+U can choose the wrong magnetic order, or give one to a crystal that really has none."], "values": {"formation_energy_eV_per_atom": -3.262, "energy_above_hull_meV_per_atom": 22, "band_gap_eV": 1.81, "gap_is_direct": true, "least_direct_gap_eV": 1.81, "density_g_per_cm3": 6.49, "volume_Å3_per_atom": 12.1, "magnetic_order": "antiferromagnetic", "kind_of_order_is_decided_in_this_method": true, "net_moment_μB_per_formula_unit": 0.0, "dimensions_of_bonding": 3, "is_polar": false, "nearest_neighbours_Å": {"Ti–O": 1.94, "Cr–O": 1.95, "La–O": 2.62, "Ba–O": 2.79}, "neighbours": {"Ba": "12 O at 2.79 to 2.92 Å [BaO₁₂ cuboctahedron]", "La1 and La2": "12 O at 2.62 to 2.79 Å [LaO₁₂ cuboctahedron]", "Cr1 and Cr2": "6 O at 1.95 to 1.99 Å [CrO₆ octahedron, angles 86 to 95°]", "Ti": "6 O (2 at 1.94, 2 at 1.96 and 2 at 2.00 Å) [TiO₆ octahedron, angles 86 to 93°]", "O1 and O6": "2 Cr at 1.95 to 1.96 Å (180° apart) and 4 La at 2.68 to 2.79 Å", "O2": "2 Ti at 2.00 Å (180° apart) and 4 Ba at 2.80 Å", "O3": "2 Cr at 1.97 Å (175° apart), 3 La (1 at 2.62 and 2 at 2.79 Å) and 1 Ba at 2.84 Å", "O4": "2 Ti at 1.96 Å (177° apart), 1 La at 2.74 Å and 3 Ba (2 at 2.79 and 1 at 2.92 Å)", "O5": "1 Ti at 1.94 Å, 1 Cr at 1.99 Å (Ti–O–Cr 175°), 2 La at 2.74 Å and 2 Ba at 2.83 Å"}, "shortest_distances_of_other_pairs_Å": {"La–Cr": 3.32, "Ba–Cr": 3.38, "Ba–Ti": 3.41, "La–Ti": 3.42, "La–La": 3.87, "Cr–Cr": 3.89, "Cr–Ti": 3.92, "Ba–Ba": 3.93, "Ti–Ti": 3.93, "Ba–La": 3.94}, "lowest_mixture_of_other_formulas": [{"formula": "LaCrO3", "space_group": "Pnma", "share_of_atoms": 0.6, "formation_energy_eV_per_atom": -3.199, "structure_is_from": "the Materials Project"}, {"formula": "BaTiO3", "space_group": "R3m", "share_of_atoms": 0.4, "formation_energy_eV_per_atom": -3.412, "structure_is_from": "the Materials Project"}], "energy_above_that_mixture_meV_per_atom": 22}, "structure": {"cell": {"a": 5.577, "b": 27.626, "c": 3.926}, "sites": [["Ba", "4i", 0, 0.1979, 0], ["La", "2a", 0, 0, 0], ["La", "4i", 0, 0.403, 0], ["Cr", "2c", 0.5, 0, 0.5], ["Cr", "4j", 0, 0.0983, 0.5], ["Ti", "4j", 0, 0.3018, 0.5], ["O", "2b", 0.5, 0, 0], ["O", "4f", 0.25, 0.25, 0.5], ["O", "4i", 0, 0.095, 0], ["O", "4i", 0, 0.3038, 0], ["O", "8q", 0.2366, 0.3532, 0.5], ["O", "8q", 0.2494, 0.4508, 0.5]], "relaxed_in": "r²SCAN+U (U = 1 eV on Cr and 1.4 eV on Ti)", "before_relaxation": {"source": "a calculated one from the Materials Project", "space_group": "Cmmm", "cell": {"a": 5.644, "b": 27.903, "c": 3.97}, "sites": [["Ba", "4i", 0, 0.1985, 0], ["La", "2a", 0, 0, 0], ["La", "4i", 0, 0.4031, 0], ["Cr", "2c", 0.5, 0, 0.5], ["Cr", "4j", 0, 0.0986, 0.5], ["Ti", "4j", 0, 0.3018, 0.5], ["O", "2b", 0.5, 0, 0], ["O", "4f", 0.25, 0.25, 0.5], ["O", "4i", 0, 0.0946, 0], ["O", "4i", 0, 0.3036, 0], ["O", "8q", 0.2354, 0.3529, 0.5], ["O", "8q", 0.2487, 0.4505, 0.5]]}}, "notes_on_the_results": {"notes": ["Through its 12 O, Ba shares faces with 4 Ba, 2 La, 2 Cr and 6 Ti, and corners with 6 Ba and 6 La. Through its 12 O, La1 shares faces with 6 La and 8 Cr, and corners with 2 Ba and 10 La. Through its 12 O, La2 shares faces with 2 Ba, 4 La, 6 Cr and 2 Ti, and corners with 5 Ba and 7 La. Through its 6 O, Cr1 shares faces with 8 La, and corners with 6 Cr (Cr–O–Cr 180°). Through its 6 O, Cr2 shares faces with 2 Ba and 6 La, and corners with 4 Cr (Cr–O–Cr 175 to 180°) and 2 Ti. Through its 6 O, Ti shares faces with 6 Ba and 2 La, and corners with 2 Cr and 4 Ti (Ti–O–Ti 177 to 180°).", "No other structure of this formula was found to lie lower.", "Occupations of the d shells' natural orbitals, out of 1 for each spin, with U = 1 eV on Cr and 1.4 eV on Ti: Cr1, majority 0.98 × 2, 0.97, 0.30 × 2 and minority 0.24 × 2, 0.12 × 3; Cr2, majority 0.98 × 2, 0.97, 0.30 × 2 and minority 0.24 × 2, 0.12, 0.11 × 2; Ti, majority 0.29 × 2, 0.19, 0.18 × 2 and minority 0.29 × 2, 0.18 × 3."]}, "run_times": {"relaxation_and_ground_state": ["The learned potential PET-OMat, first guess at the structure, which DFT may not use (25 atoms): 11 s on 4 vCPUs (AMD EPYC).", "r²SCAN+U single point, 8 runs (25 atoms): from 14 s (25 k-points, light settings) to 31 s (25 k-points, spin-polarised, light settings) on 4 vCPUs (AMD EPYC), summing to 3.3 min.", "r²SCAN+U single point, 13 runs (spin-polarised): from 16 s (50 atoms, 15 k-points, light settings) to 48 s (50 atoms, 30 k-points, light settings) on 16 vCPUs (AMD EPYC), summing to 5.9 min.", "r²SCAN+U relaxation, 2 runs (spin-polarised): 26 s (25 atoms, 30 k-points, 5 steps) and 29 s (50 atoms, 15 k-points, 6 steps) on 16 vCPUs (AMD EPYC).", "r²SCAN+U single point with band energies, 2 runs (50 atoms, 60 k-points, spin-polarised): 53 s (bands at 16 k-points) and 62 s (bands at 39 k-points) on 16 vCPUs (AMD EPYC).", "Together these used 2.6 vCPU-hours."]}}